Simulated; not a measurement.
{"formula": "C9H14N3O10S3Sm", "space_group": "P-1", "property": "band gap under pressure", "method": {"name": "r²SCAN+rVV10, from cells of slightly less and more volume with the shape and atoms relaxed, at 0 K", "program": "our DFT code", "known_error": "In our tests of r²SCAN on nine mostly stiff crystals without moments, the gap's dE/d ln V was on average 1.0 eV from the measured one and its dE/dP 7 meV per GPa, though a soft crystal's error per GPa can be many times that; none of those tests used our PAW files with 4f in the core."}, "notes": ["The remaining notes are on the crystal's structure and ground state.", "Sm is calculated as trivalent, with its 4f electrons held in the core, so their moment and levels are left out. Its PAW file is pslibrary's, regenerated with an added f projector that was set by agreement with VASP.", "Sm's empty 4f level may really lie below the conduction band, and narrow the gap.", "The gap in r²SCAN+rVV10 is usually too narrow, unless a real 4f level lies inside it."], "caution": "Some of these results are doubtful; see the notes after them.", "values": {"gap_slope_with_pressure_meV_per_GPa": null, "gap_slope_with_log_volume_eV": null, "least_direct_gap_slope_with_log_volume_eV": null, "hydrostatic_bulk_modulus_GPa": null}, "structure": {"cell": {"a": 8.259, "b": 8.904, "c": 11.533, "alpha": 100.28, "beta": 99.21, "gamma": 95.28}, "sites": [["N", "2i", 0.1161, 0.0482, 0.3215], ["N", "2i", 0.1127, 0.8877, 0.5872], ["N", "2i", 0.1224, 0.1361, 0.7064], ["H", "2i", -0.0073, 0.4203, 0.728], ["H", "2i", -0.0005, 0.7932, 0.9728], ["H", "2i", 0.0713, 0.2502, 0.1618], ["H", "2i", 0.0844, 0.5159, 0.1416], ["H", "2i", 0.2171, 0.7395, 0.495], ["H", "2i", 0.2028, 0.0848, 0.098], ["H", "2i", 0.2124, 0.8397, 0.874], ["H", "2i", 0.3639, 0.2115, 0.433], ["H", "2i", 0.354, 0.3243, 0.6783], ["H", "2i", 0.3633, 0.9578, 0.8594], ["H", "2i", 0.3431, 0.6502, 0.5534], ["H", "2i", 0.3322, -0.0096, 0.0417], ["H", "2i", 0.4087, 0.4065, 0.5026], ["H", "2i", 0.4389, 0.7046, 0.3308], ["Sm", "2i", 0.4743, 0.33, 0.0866], ["C", "2i", -0.0103, 0.4002, 0.8182], ["C", "2i", 0.0299, 0.9093, 0.2786], ["C", "2i", 0.0379, 0.1453, 0.3879], ["C", "2i", 0.164, 0.4315, 0.8916], ["C", "2i", 0.1883, 0.0279, 0.6398], ["C", "2i", 0.3325, 0.3267, 0.4269], ["C", "2i", 0.3763, 0.361, 0.3121], ["C", "2i", 0.4504, 0.2523, 0.7], ["C", "2i", 0.4843, 0.2666, 0.8337], ["O", "2i", 0.0046, 0.828, 0.898], ["O", "2i", 0.2082, 0.351, 0.9675], ["O", "2i", 0.2496, 0.5446, 0.8705], ["O", "2i", 0.2686, 0.3638, 0.2221], ["O", "2i", 0.29, 0.6625, 0.4743], ["O", "2i", 0.3201, 0.0852, 0.0948], ["O", "2i", 0.3337, 0.8615, 0.8851], ["O", "2i", 0.4604, 0.5996, 0.1043], ["O", "2i", 0.4575, 0.1568, 0.8849], ["O", "2i", 0.4708, 0.6209, 0.6928], ["S", "2i", 0.1228, 0.3349, 0.4471], ["S", "2i", 0.1309, 0.7816, 0.1905], ["S", "2i", 0.3905, 0.06, 0.6171]], "relaxed_in": "r²SCAN+rVV10", "starting_structure": "a measured one from the Crystallography Open Database"}, "ground_state": {"method": "r²SCAN+rVV10", "program": "our DFT code", "energy_above_hull_meV_per_atom": 144, "band_gap_eV": 3.6, "magnetic_order_without_4f_moments": "none"}, "notes_on_the_results": {"notes": ["Under pressure the cell's shape doesn't follow smoothly, so the numbers that follow may be far off, and don't count as results. With 2% less and more volume (steps of 0.02 in ln V), and the shape and atoms relaxed, the pressure changes by +0.26 and −0.41 GPa, which is a bulk modulus of 16.7 GPa. Each 1% of volume changes a by 0.34%, b by 0.31% and c by 0.37%, and the angles too. The r²SCAN+rVV10 gap changes by −52 meV when squeezed and by +28 meV when stretched. Those make no single slope. The squeezed side alone gives a dE/d ln V of 2.61 eV and the stretched side 1.38, and neither counts as a result. The least direct gap changes by −48 meV when squeezed and by +26 meV when stretched. Those make no single slope. The squeezed side alone gives a dE/d ln V of 2.39 eV and the stretched side 1.31, and neither counts as a result."]}, "run_times": {"this_property": ["Our DFT code, r²SCAN+rVV10 relaxation in a fixed cell, 11 runs (80 atoms, 60 k-points): from 65 s (1 step) to 7.1 min (15 steps) on 16 vCPUs, summing to 48 min.", "Our DFT code, r²SCAN+rVV10 single point with band energies, 3 runs (80 atoms, 12 k-points, bands at 53 k-points): 36 to 64 s each on 16 vCPUs (Intel Xeon), summing to 2.5 min.", "Together these used 13 vCPU-hours."]}}